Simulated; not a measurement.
{"formula": "Fe2Mo3O12", "space_group": "Pbcn", "property": "magnetic ground state among collinear orders", "method": {"name": "r²SCAN+U (U = 2.5 eV on Fe and 2.7 eV on Mo)", "program": "dft", "known_error": "On oxides and halides with a U in our tests, it told rightly whether a magnet has a net moment or is an antiferromagnet in 158 of 184, missed measured ordered moments by 0.3 μB on average, and gave an order to 10 of 11 that really have none. Its competing phases and elements may have used one too. Put on one zero, their energies agreed within 0.13 meV per atom in nine of ten, but about one magnetic run in fifty ended in another state."}, "notes": ["The moments are spins alone, and a site's is that within a sphere whose radius is about 0.4 of its atom's shortest bond.", "A label such as O1 counts that element's sites, in the structure's order.", "In our tests on oxides, the gap in r²SCAN with a U missed measured ones by 0.5 eV on average, and was about as often too wide as too narrow."], "caution": "Some of these results are doubtful; see the notes after them.", "values": {"magnetic_order": "antiferromagnetic", "kind_of_order_is_decided_in_this_method": true, "net_moment_μB_per_formula_unit": 0.0, "site_moments_μB": {"Fe": [4.03, -4.03], "O1": [0.05, -0.05], "O2": [0.06, -0.06], "O3": [0.05, -0.05], "O4": [0.06, -0.06], "O5": [0.07, -0.07], "O6": [0.06, -0.06]}, "list_of_orders": [{"order": "the ground state's order (spins opposed in all of the Fe–Fe pairs at 5.06 Å, none at 5.62 Å and none at 5.64 Å)", "energy_meV_per_magnetic_atom": -6.9}, {"order": "spins opposed in none of the Fe–Fe pairs at 5.06 Å, all at 5.62 Å and all at 5.64 Å", "energy_meV_per_magnetic_atom": -6.4}, {"order": "spins opposed in half of the Fe–Fe pairs at 5.06 Å, half at 5.62 Å and half at 5.64 Å", "energy_meV_per_magnetic_atom": -5.9}, {"order": "spins opposed in 3/4 of the Fe–Fe pairs at 5.06 Å, 1/4 at 5.62 Å and 1/4 at 5.64 Å", "energy_meV_per_magnetic_atom": -5.7}, {"order": "parallel spins", "energy_meV_per_magnetic_atom": 0}]}, "structure": {"cell": {"a": 12.863, "b": 9.324, "c": 9.394}, "sites": [["Fe", "8d", 0.1198, 0.2508, 0.0364], ["Mo", "4c", 0, 0.5227, 0.25], ["Mo", "8d", 0.1457, 0.0992, 0.3776], ["O", "8d", 0.0239, 0.1747, 0.418], ["O", "8d", 0.0568, 0.37, 0.8832], ["O", "8d", 0.0967, 0.4118, 0.175], ["O", "8d", 0.1405, 0.0881, 0.9031], ["O", "8d", 0.1754, 0.133, 0.1971], ["O", "8d", 0.2409, 0.1751, 0.4897]], "relaxed_in": "r²SCAN+U (U = 2.5 eV on Fe and 2.7 eV on Mo)", "starting_structure": "a calculated one from the Materials Project"}, "ground_state": {"method": "r²SCAN+U", "program": "dft", "energy_above_hull_meV_per_atom": 0}, "notes_on_the_results": {"notes": ["By their coarse meshes of k-points, the list's energies can be several meV off.", "Spins are opposed in all of the Fe–Fe pairs at 5.06 Å and in none at 5.62 Å. The spins form (110) layers 1.8 to 2.0 Å apart, two up and two down.", "This is the lowest state found from 31 collinear starts. The list's distances and energies, per Fe, are from rougher runs with fewer k-points, on the structure relaxed from parallel spins. With the full k-points, and relaxed only where that promised a gain, this state lies 6.9 meV per Fe below parallel spins. Relaxing this order promised next to no gain, so its structure is the one to which the parallel start relaxed. The list leaves out further states, from −5.5 up."]}}